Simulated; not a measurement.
{"formula": "C18H12", "space_group": "P2_1/c", "property": "band gap", "method": {"name": "HSE06, without phonons or spin–orbit coupling, but for the values that name the coupling", "program": "dft", "known_error": ""}, "notes": ["HSE06's band edges were sought on its k-mesh, at points where the ground state's bands lie at or near their edges, and where its own levels pointed to a narrower gap. So a place that symmetry doesn't fix is usually taken from those bands, and is only rough.", "Coordinates of k are in the reciprocal axes of the conventional cell."], "structure": {"cell": {"a": 11.647, "b": 6.378, "c": 7.698, "beta": 91.25}, "sites": [["C", "4e", 0.0526, 0.0486, 0.5012], ["C", "4e", 0.0769, 0.2566, 0.4338], ["C", "4e", 0.1641, 0.5323, 0.07], ["C", "4e", 0.19, 0.1983, 0.9561], ["C", "4e", 0.1987, 0.7154, 0.1533], ["C", "4e", 0.247, 0.1262, 0.5404], ["C", "4e", 0.3141, 0.7399, 0.2045], ["C", "4e", 0.361, 0.1017, 0.5908], ["C", "4e", 0.3944, 0.584, 0.1737], ["H", "4e", 0.0148, 0.1399, 0.8737], ["H", "4e", 0.1401, 0.6586, 0.682], ["H", "4e", 0.2323, 0.055, 0.9185], ["H", "4e", 0.3398, 0.6174, 0.7713], ["H", "4e", 0.423, 0.2242, 0.565], ["H", "4e", 0.4833, 0.6066, 0.2139]], "relaxed_in": "r²SCAN+rVV10", "starting_structure": "a measured one from the Crystallography Open Database"}, "values": {"band_gap_eV": 2.15, "gap_type": "indirect", "valence_top_at": "Γ", "conduction_bottom_at": "near k = (0, 0.46, 0.06)", "least_direct_gap_eV": 2.35, "least_direct_gap_at": "Γ", "band_gap_with_spin_orbit_eV": 2.15}, "ground_state": {"method": "r²SCAN+rVV10", "program": "dft", "energy_above_hull_meV_per_atom": 199, "band_gap_eV": 1.58, "magnetic_order": "none"}, "notes_on_the_results": {"notes": ["Spin–orbit coupling doesn't change the gap in r²SCAN on this structure, and so is taken not to change HSE06's.", "The remaining notes are on the crystal's structure and ground state.", "Its volume ends 7% smaller and its cell's c ends 7% shorter than in the measured structure from which it began. The calculation leaves out thermal and zero-point expansion.", "Another structure of this formula, one from the Materials Project in space group C2/c, whose strongest bonds, judged by their lengths, form chains, lies 51 meV per atom below the crystal."]}, "run_times": {"this_property": ["HSE06 single point with band energies (60 atoms, 18 k-points, bands at 8 k-points): 39 s on 32 vCPUs (Intel Xeon).", "r²SCAN single point, 2 runs (60 atoms): 4 s (18 k-points) and 11 s (72 k-points) on 16 vCPUs (AMD EPYC).", "r²SCAN single point with band energies, 3 runs (60 atoms, 18 k-points): from 6 s (bands at 9 k-points) to 38 s (bands at 33 k-points) on 16 vCPUs, summing to 67 s.", "r²SCAN+SOC single point with band energies (60 atoms, 18 k-points, with a search for the band edges over many further k-points): 13 s on 16 vCPUs (AMD EPYC).", "Together these used 46 vCPU-minutes.", "Of these, the runs added for a study of the band edges with spin–orbit coupling (methods run: r²SCAN, r²SCAN+SOC) used 25 vCPU-minutes.", "A calculation may also rest on runs that weren't added for it."]}}